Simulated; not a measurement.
{"formula": "KTcO4", "space_group": "I4_1/a", "property": "point defect", "of": {"defect": "V on Tc's site"}, "method": {"name": "r²SCAN supercell at one k-point, searched from several starting structures in PBEsol, relaxed in VASP, given its energies by single points in our DFT code, corrected for its size, and set against HSE06's band edges", "program": "VASP 6.6.1 for the supercells' structures, with our DFT code for their energies, our DFT code for the band edges and the permittivity, and pydefect 0.10.1 for the correction", "known_error": "Twenty-nine levels of Ti to Cu, nearly all in tetrahedral semiconductors, were 0.2 eV from measured ones on average, but both in gaps of over 3.5 eV were 0.8 too high, and localised holes were up to 0.8 eV too deep; formation energies were 0.5 eV off for Schottky and Frenkel pairs, nearly all in halides, and a like calculation of neutral oxygen vacancies was 0.8 eV off. All those tests but the oxygen vacancies' had VASP's energies for the supercells, and not our DFT code's. The cells weren't relaxed again in our DFT code, which would usually change the energies only slightly. A capture's relaxation and emission peak are more sensitive to that."}, "notes": ["Charges from +2 to −2 were calculated, in a supercell of 60 atoms whose images lie 10.9 Å apart. There, at one mean-value k-point, away from Γ, VASP relaxed 23 defect structures with PBEsol, and then, with r²SCAN, the best at each charge that the defect held. A relaxation stops, often at its first step in the second functional, once it is predicted to gain under 4 meV more in the first or 8 meV in the second, and that gain is counted. One that runs out of steps may have up to 50 meV left. The size correction (after Kumagai and Oba) uses a static permittivity of 4.8 to 5.6 by axis.", "Where V has a partly filled d or f shell, its levels are less sure, since r²SCAN misplaces such a shell.", "O₂ is taken as no richer than at 1000 K and 1 bar, and all else is at 0 K.", "The remaining notes are on the crystal's structure and ground state.", "The gap in r²SCAN is typically 20 to 30% too narrow, by our tests."], "caution": "Some of these results are doubtful; see the notes after them.", "values": {"host_band_gap_eV": 4.77, "stable_charges": [1, 0, -1, -2], "transition_levels": [{"charges": "+1/0", "above_valence_band_eV": 2.34, "below_conduction_band_eV": 2.43}, {"charges": "0/-1", "above_valence_band_eV": null, "below_conduction_band_eV": null}, {"charges": "-1/-2", "above_valence_band_eV": 4.62, "below_conduction_band_eV": 0.15, "kind": "hole localised at the defect"}], "formation_energy_with_fermi_level_at_valence_band_top_eV": {"+1": 0.46, "0": 2.8, "-1": 5.9, "-2": 10.52}, "formation_energy_with_fermi_level_in_mid_gap_eV": 2.8, "growth_for_these_energies": {"favours_the_defect": "most", "chemical_potentials_from_elements_at_0_K_eV": {"V": -6.17, "Tc": -3.45}, "in_equilibrium_with": ["O₂ gas at 1000 K and 1 bar", "solid KVO₃ from the Materials Project"]}, "unpaired_electrons": {"+1": 1, "0": 0, "-1": 1, "-2": 0}, "capture_of_a_carrier": {"charge_before": 1, "captures": "electron", "zero_phonon_line_eV": 2.43, "relaxation_energy_eV": 1.06, "mean_phonon_energy_meV": 85, "huang_rhys_factor": 12.5, "classical_barrier_to_nonradiative_capture_eV": 0.44, "emission_peak_if_radiative_eV": 1.37, "emission_width_at_300_K_eV": 0.73}}, "structure": {"origin_choice": 2, "cell": {"a": 5.657, "c": 12.62}, "sites": [["K", "4a", 0, 0.25, 0.125], ["Tc", "4b", 0, 0.25, 0.625], ["O", "16f", 0.1198, 0.0314, 0.7024]], "relaxed_in": "r²SCAN", "starting_structure": "a calculated one from the Materials Project"}, "ground_state": {"method": "r²SCAN", "program": "our DFT code", "energy_above_hull_meV_per_atom": 0, "magnetic_order": "none"}, "notes_on_the_results": {"notes": ["Aligned by the mean electrostatic potential, HSE06's valence-band top lies 0.70 eV below r²SCAN's, and its conduction-band bottom 0.35 eV above r²SCAN's, whose gap is 3.72 eV with the supercell's settings. Unless it is said below, a deep level stays put while those edges move, so its depth changes by that edge's shift.", "The formation energies and levels are from single points in our DFT code with r²SCAN, at the same k-point, on the structures that VASP relaxed: the perfect cell's and the defect's at charges of +2, +1, 0, −1 and −2, and also as the trapped hole distorts it. The elements' energies are our DFT code's too, as the chemical potentials are. The structures, the spins, the orbitals that decide which states count and the relaxation that follows a capture are VASP's. So are r²SCAN's own gap and band edges above, and the energy by which the perfect crystal traps a carrier, which therefore compares only roughly with the energies here.", "The level (0/−1) isn't settled, since if the localised hole comes out too deep, it comes out too near the valence band. The crossing (0/−2) doesn't depend on that, and lies 3.86 eV above the valence-band top. At the level (−1/−2) the hole is localised on a pair of O that were 2.83 Å apart. Its energy is taken from the orbital that it empties, in the distorted cell with that orbital filled, since r²SCAN would spread it out, and moves with the valence-band top from r²SCAN to HSE06.", "At a charge of −2, it has 4 O at 1.73 Å, where Tc had 4 O at 1.72 Å. At a charge of 0, it has 5 O at 1.66 to 2.02 Å, where Tc had 4 O at 1.72 Å, and lies 0.8 Å off the site, and one O atom has moved 1.5 Å off its site, and two O have formed a bond of 1.48 Å. At a charge of +1, with one unpaired electron and 88% of the atoms' spin on two O, it has 4 O at 1.62 to 1.96 Å, where Tc had 4 O at 1.72 Å (of which 1 O is now 2.01 Å away), and lies 0.9 Å off the site, and one O atom has moved 1.6 Å off its site, and two O have formed a bond of 1.34 Å. At a charge of −1 the defect has the localised hole. It is shared by two O, which close from 2.83 to 2.70 Å and hold 42% and 40% of its orbital.", "At a charge of +1 the defect can capture an electron from the conduction-band bottom, which frees 2.43 eV. The atoms then move, by 3.1 amu^½ Å in mass-weighted distance, and give 1.06 eV to phonons, so the emission peaks at 1.37 eV. Of that relaxation, 0.36 eV is the correction for the cell's size, mostly for the ions' polarisation beyond it. The motion and its forces are only those within the cell. By the forces that set off that motion, the phonons' mean energy is 85 meV, and so the Huang–Rhys factor is 13. That makes the band 0.71 eV wide at half its height in the cold, and 0.73 eV at 300 K. The two states' parabolas cross 0.44 eV up, which is the classical barrier to capture without light. Any error in HSE06's gap passes into these energies. Stiff modes rule the phonons' mean energy, so the Huang–Rhys factor is a lower bound. This isn't the light of a transition within V's own d or f shells, which wasn't calculated. The electron is taken from its band's edge, though by this method it first traps itself in this crystal, by 0.62 eV, which would lower the zero-phonon line by as much. In our tests in GaN, this method's emission peaks were 0.15 to 0.9 eV too low.", "By this method a hole also traps itself in the perfect crystal, by 0.72 eV, so no more than the rest of its depth binds it to the defect.", "These numbers aren't settled, and are only for information. Counted from the valence-band top, the runs put the level (0/−1) at 3.10 eV.", "The size correction reaches 1.8 eV, so the energy at a charge of −2 is less sure. By this method, the last electron at a charge of −2 is bound hardly more deeply, if at all, than one that traps itself in the perfect crystal, which gains 0.62 eV with its self-interaction avoided. So it may belong or pass to the host, and that charge may not be stable. This V has no valence electron left to give once the defect's charge is −2, so at 0 the further holes are on the host's atoms. Only the nearest neighbours are listed, so longer bonds may be left out. HSE06 often makes so wide a gap too narrow, by a few tenths of an eV or, in the widest, by over 2 eV, so levels may lie further from one edge or both than is given, and one just inside the true gap may be missed. The edges' error also passes into the formation energies of charged states, and of those with a shallow or localised carrier.", "The remaining notes are on the crystal's structure and ground state.", "Learned potentials relaxed some other structures of this formula and put them higher, and DFT didn't calculate them, so one may still be lower."]}, "run_times": {"this_property": ["Our DFT code, r²SCAN single point (12 atoms, 4×4×4 k-mesh): 7 s on 4 vCPUs (AMD EPYC).", "Our DFT code, HSE06 single point (12 atoms, 32 k-points): 39 s on 16 vCPUs (AMD EPYC).", "Our DFT code, r²SCAN single point with band energies (12 atoms, 5×5×5 k-mesh, bands at 4 k-points): 7 s on 4 vCPUs (AMD EPYC).", "Our DFT code, r²SCAN DFPT Γ-point phonons, permittivity and Born charges with their ground state (12 atoms, 4×4×4 k-mesh, further k-points of its own for the field's response): 20 s on 16 vCPUs (AMD EPYC).", "pydefect, finite-size charge corrections, 28 runs: 2 to 4 s each on 4 vCPUs, summing to 69 s.", "Our DFT code, r²SCAN single point, 7 runs (60 atoms, 1 k-point): from 24 s to 1.9 min (spin-polarised, charged cell) on 4 vCPUs (Intel Xeon), summing to 6.0 min.", "Our DFT code, r²SCAN single point with band energies (12 atoms, 5×5×5 k-mesh, bands at 15 k-points): 19 s on 4 vCPUs (Intel Xeon).", "Its runs, timed or not, include those on the perfect crystal, and any on an element, but not those behind its hull of competing phases."]}}